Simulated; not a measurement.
{"formula": "BiInO3", "space_group": "Pna2_1", "property": "dielectric response", "method": {"name": "r²SCAN perturbation theory, at 0 K", "program": "dft", "known_error": "In our tests of r²SCAN on salts of Pb or Bi, without spin–orbit coupling, the static permittivity was typically 17% from the measured one and up to 68% (12 crystals), and no electronic permittivity under 10 was compared with a measurement."}, "notes": ["r²SCAN can greatly overstate the polar distortion of a salt of Pb or Bi, and the frequencies and the static permittivity may then be well off.", "The indices and the reflectance, at normal incidence, hold well below the gap and above the vibrations, and the polarisability is by Clausius and Mossotti's relation. A single permittivity is a mean over directions, and the single index and the reflectance follow from the mean electronic permittivity. The principal indices are listed lowest first, and the birefringence is their spread.", "Tensors have x along a and y in the plane of a and b, and a Born tensor is that of the atom at its site's listed position, with a row for each direction of the field. An element's sites are numbered in the structure's order.", "The listed frequencies are harmonic, at Γ and transverse, with each degenerate set given once. Stability away from Γ wasn't calculated.", "The static permittivity is for a cell that keeps its shape, so it leaves out any part from a piezoelectric strain.", "The remaining notes are on the crystal's structure and ground state.", "With spin–orbit coupling a gap in r²SCAN is usually too narrow, so it needn't be nearer the real one than the gap without."], "values": {"static_permittivity": 44.7, "electronic_permittivity": 5.44, "ionic_permittivity": 39.2, "refractive_index": 2.33, "principal_refractive_indices": [2.281, 2.343, 2.373], "birefringence": 0.092, "reflectance_below_the_gap": 0.16, "electronic_polarisability_Å3_per_formula_unit": 10.1, "static_permittivity_tensor": [[36.7, 0, 0], [0, 79.2, 0], [0, 0, 18.1]], "electronic_permittivity_tensor": [[5.49, 0, 0], [0, 5.63, 0], [0, 0, 5.2]], "born_charges_e": [{"site": "Bi", "mean": 4.45, "tensor": [[4.58, -0.14, 0.26], [0.57, 4.75, -0.69], [0.26, -0.29, 4.01]]}, {"site": "In", "mean": 3.47, "tensor": [[3.49, 0.31, 0.18], [0.08, 3.48, 0.23], [0.18, 0.19, 3.43]]}, {"site": "O1", "mean": -2.67, "tensor": [[-2.64, 1.04, 0.06], [0.88, -2.97, -0.22], [-0.21, -0.44, -2.4]]}, {"site": "O2", "mean": -2.57, "tensor": [[-2.3, 0.23, -0.12], [0.09, -2.36, -0.39], [-0.1, -0.45, -3.04]]}, {"site": "O3", "mean": -2.68, "tensor": [[-3.14, -0.63, -0.34], [-0.73, -2.9, 0.05], [-0.22, 0.03, -1.99]]}], "infrared_active_frequencies_cm-1": [65, 65, 74, 84, 99, 112, 120, 123, 124, 149, 154, 172, 197, 204, 208, 217, 221, 222, 245, 249, 258, 260, 266, 307, 319, 333, 341, 360, 363, 371, 396, 412, 418, 418, 468, 487, 498, 515, 525, 530, 537, 595], "permittivity_that_each_adds": [16.0, 0.13, 0.75, 2.08, 0.01, 0.37, 3.3, 0.03, 1.59, 0.43, 0.81, 0.42, 0.75, 2.38, 3.94, 0.3, 0.32, 0.69, 0.0, 0.01, 1.28, 0.38, 0.06, 0.13, 0.65, 0.39, 0.22, 0.03, 1.09, 0.0, 0.14, 0.0, 0.21, 0.02, 0.01, 0.04, 0.06, 0.02, 0.1, 0.04, 0.03, 0.0], "other_optical_frequencies_cm-1": [62, 70, 108, 111, 130, 177, 213, 264, 308, 331, 373, 448, 495, 527, 576], "highest_polar_longitudinal_frequency_cm-1": 595}, "measured": ["Measured on InBiO3 (Pnma): static permittivity 45 (film, impedance analyser)."], "structure": {"cell": {"a": 5.964, "b": 5.624, "c": 8.437}, "sites": [["Bi", "4a", 0.062, 0.0049, 0], ["In", "4a", 0.0023, 0.5024, 0.2208], ["O", "4a", 0.0457, 0.6109, 0.4619], ["O", "4a", 0.1671, 0.163, 0.2253], ["O", "4a", 0.2046, 0.1971, 0.6427]], "relaxed_in": "r²SCAN", "starting_structure": "a calculated one from the Materials Project"}, "ground_state": {"method": "r²SCAN", "program": "dft", "energy_above_hull_meV_per_atom": 29, "magnetic_order": "none"}, "notes_on_the_results": {"notes": ["Of the 39.2 that the ions add to the mean permittivity, 16.0 comes from the vibration at 65 cm⁻¹ (kinetic energy 74% Bi and 20% O), 3.94 from that at 208 cm⁻¹ (64% O and 32% In) and 3.30 from that at 120 cm⁻¹ (43% Bi, 43% In and 14% O). The polar vibrations' mean frequency, weighted by what each adds and taken over inverse squares, is 89 cm⁻¹.", "The lowest optical vibration's kinetic energy is 95% Bi, and the highest one's 100% O.", "The remaining notes are on the crystal's structure and ground state.", "Without spin–orbit coupling, a wide gap in r²SCAN of an oxide of Bi is typically within about 10% of the measured edge of absorption."]}, "run_times": {"this_property": ["r²SCAN DFPT Γ-point phonons, permittivity and Born charges with their ground state (20 atoms, 36 k-points, 144-point k-mesh for the field's response in a reduced basis): 6.2 min on 16 vCPUs (AMD EPYC)."]}}